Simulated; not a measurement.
{"formula": "YCoSi", "space_group": "P4/nmm", "property": "plasma frequency and Fermi velocity", "method": {"name": "r²SCAN", "program": "The DFT code and BoltzTraP2 26.3.1", "known_error": "In our tests on 28 metals, its plasma frequencies missed the measured ones by 13% in the median and were mostly too high, most of all in the magnets Fe and FeSn, at 1.7 and 2.6 times the measured."}, "notes": ["BoltzTraP2 interpolated the bands from 1096 irreducible k-points. The sums over the Fermi surface are at 300 K, without spin–orbit coupling, averaged over magnetic domains. The plasma frequency is Drude's, unscreened. All electrons are taken to have one mean free path λ, which isn't calculated. Correlations that make electrons heavier are left out.", "These are the figures of the magnetic order that is given, and can change much with that order.", "The remaining notes are on the crystal's structure and ground state.", "r²SCAN can give a metal moments that are too large, or that the real one lacks, and can choose the wrong order."], "caution": "The crystal's structure or ground state is in some doubt; see the notes after the results.", "structure": {"origin_choice": 2, "cell": {"a": 4.018, "c": 6.519}, "sites": [["Y", "2c", 0.25, 0.25, 0.3148], ["Co", "2a", 0.75, 0.25, 0], ["Si", "2c", 0.25, 0.25, 0.8149]], "relaxed_in": "r²SCAN", "starting_structure": "a calculated one from the Open Quantum Materials Database"}, "values": {"plasma_frequency_eV": 2.26, "rms_fermi_velocity_1e5_m_per_s": 2.8, "resistivity_times_mean_free_path_1e-16_ohm_m2": 30.0, "lowest_plasma_frequency_eV": 1.65, "highest_plasma_frequency_eV": 2.5, "resistivity_times_mean_free_path_along_best_axis_1e-16_ohm_m2": 24.6, "resistivity_times_mean_free_path_along_worst_axis_1e-16_ohm_m2": 53.8}, "ground_state": {"method": "r²SCAN", "program": "dft", "energy_above_hull_meV_per_atom": 0, "magnetic_order": "antiferromagnetic"}, "notes_on_the_results": {"notes": ["The plasma frequency is 2.50 eV in the ab plane and 1.65 along c, with a root mean square of 2.26. On their own k-mesh, these sums have 0.43 states per eV and atom at the Fermi level.", "The resistivity times λ is 24.6 × 10⁻¹⁶ Ω m² in the ab plane and 53.8 along c, with a harmonic mean of 30.0.", "The remaining notes are on the crystal's structure and ground state.", "In its magnetic order, a distortion strains the crystal by up to 1.0%, which is averaged out in the structure that is given."]}, "run_times": {"this_property": ["r²SCAN single point with band energies, 8 runs (12 atoms, 490 k-points, spin-polarised): from 26 s (bands at 72 k-points) to 51 s (bands at 548 k-points) on 16 vCPUs (AMD EPYC), summing to 5.3 min.", "BoltzTraP2, band interpolation and Boltzmann transport, 4 runs (12 atoms, 16 bands): from 4 s (72 irreducible k-points) to 9 s (1,096 irreducible k-points) on 4 vCPUs (Intel Xeon), summing to 23 s.", "Together these used 86 vCPU-minutes."]}}